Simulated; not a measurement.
{"formula": "Na8AuHg2", "space_group": "C2/m", "property": "optical response and colour of a metal", "method": {"name": "r²SCAN", "program": "dft", "known_error": "In our tests on 21 metals, its reflectance near 633 nm missed the measured one by 4 percentage points in the median, but by 19 to 28 in copper, TiN and AuAl₂, and in an earlier test by 38 in VN."}, "notes": ["The spectrum is that of independent particles, without local fields or spin–orbit coupling. The free electrons' damping isn't calculated, but taken as 0.1 eV. The transitions between bands are smeared by 0.1 eV, and their lifetimes, which would smooth peaks and dips, are left out.", "A reflectance is a flat surface's at normal incidence, and the colour is that of its mirror reflection in daylight. They and ε are means over polarisations. The film is free-standing and has that mean ε, and the sunlight is AM1.5G. The sphere is far smaller than the wavelength, and a value for a range is a mean over photon energy.", "The lowest plasmon is taken as the first energy at which ε₁ rises through zero with an ε₂ under 2, or under 5 if that zero is sharp. The strongest peak of energy loss can lie far higher."], "structure": {"cell": {"a": 17.948, "b": 5.152, "c": 7.124, "beta": 110.32}, "sites": [["Na", "4i", 0.0975, 0, 0.4328], ["Na", "4i", 0.1575, 0, 0.9489], ["Na", "4i", 0.2982, 0, 0.718], ["Na", "4i", 0.4803, 0, 0.2146], ["Au", "2a", 0, 0, 0], ["Hg", "4i", 0.3207, 0, 0.3046]], "relaxed_in": "r²SCAN", "starting_structure": "a calculated one from the Alexandria database"}, "values": {"unscreened_plasma_energy_of_free_electrons_eV": 4.2, "least_unscreened_plasma_energy_over_polarisations_eV": 3.98, "polarisation_of_plasmon_and_onset": "none, as they are those of the mean ε", "lowest_plasmon_eV": 7.09, "interband_onset_eV": null, "reflectance_percent": {"450 nm": 80, "550 nm": 79, "633 nm": 78, "650 nm": 77}, "permittivity_at_633_nm": {"ε1": -14, "ε2": 8.0}, "interband_ε2": {"0.5 eV": 25, "0.75 eV": 19, "1 eV": 14, "1.25 eV": 31, "1.5 eV": 23, "2 eV": 7.0, "3 eV": 1.4, "5 eV": 1.6}, "plasmonic_quality_−ε1/ε2_at_633_nm": 1.7, "colour_CIELAB": {"L*": 91, "a*": 0, "b*": 0, "C*": 0}, "sunlight_absorbed_by_an_opaque_piece_percent": 26, "daylight_through_a_10_nm_film_percent": 50, "width_of_hyperbolic_range_eV": 0.0, "absorption_of_a_small_sphere_in_water_um2_per_um3": {"400 to 700 nm": 53, "700 to 1350 nm": 5.3}, "mean_interband_ε2_from_800_to_2500_nm": 22}, "ground_state": {"method": "r²SCAN", "program": "dft", "energy_above_hull_meV_per_atom": 11, "magnetic_order": "none"}, "notes_on_the_results": {"notes": ["The free electrons' plasma energy is 4.20 eV (4.4 along b, 4.2 at 29° from c and 4.0 at 49° from a). The mean ε₁ first rises through zero at 1.07 eV, but with an ε₂ of 20 that is too damped to count as a plasmon. The lowest zero that is sharp, or has little loss, is the plasmon at 7.09 eV.", "Up to 8 eV, the mean ε₂ of the transitions between bands has local peaks of 31 at 1.3 eV and 1.7 at 5.4 eV. It is already over 1 at 0.3 eV, the lowest energy that is looked at, so no onset is given. But it falls under 1 higher up. Counting only energies below 5 eV, it stays there longest from 3.37 eV, and that stretch ends at 3.99 eV. A clear window, in which it stays under 1 just above the plasmon, is looked for only where the plasmon lies under 5 eV.", "At 633 nm, depending on the polarisation, the reflectance runs from 75 to 80%, a contrast of 5 points.", "Between 0.5 and 5 eV, a small sphere of it in water absorbs with its most prominent peak at 3.23 eV, where its cross-section for each volume is 285 μm² per μm³ and ε is −3.4 + 1.0i. The sphere's plasmon needs ε₁ near −3.5 and a small ε₂.", "From 5.01 eV to 5.23 eV, ε₁ is negative for one polarisation and positive for another, and that is the widest of several such stretches. But to count as hyperbolic it has to be larger in size than ε₂ in both, and no such range is 0.05 eV wide. Within that stretch it comes nearest at 5.12 eV, where ε is −0.14 + 1.6i along b and 0.07 + 1.7i nearly perpendicular to the bc plane."]}, "run_times": {"this_property": ["r²SCAN single point with independent-particle optics (11 atoms, 200 k-points, 100-point k-mesh for the optics, 152 bands, k·p interpolation between the k-points): 45 s on 16 vCPUs (Intel Xeon)."]}}